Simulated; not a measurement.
{"material": "ScGa₂ on O-terminated diamond(001)", "family": "contacts to diamond", "design": {"semiconductor": "diamond", "face": "(001)", "contact": "ScGa2", "termination": "O"}, "name": "ScGa₂ on O-terminated diamond(001)", "semiconductor": "diamond", "semiconductor_face": "(001)", "contact": "ScGa2", "contact_structure": "relaxed from COD 1523235", "contact_space_group": "Imma", "spin": "none, so any magnetic order is left out", "terminating_element": "O", "segregated_element": null, "method": "Periodic cells of alternating semiconductor and contact, each with two interfaces and its own orientation of the contact, which takes the strain. The learned potential PET-MAD chose each cell's endings and arrangement. Our DFT code then relaxed all but the semiconductor's middle in r²SCAN (PAW, 480 eV). A barrier joins r²SCAN's Fermi level to the bulk's HSE06 band edges through the electrostatic potential in that middle, with spin–orbit coupling in the valence edge. It and the interface energy are means of the cell's two interfaces. The interface energy is against the bulk semiconductor and the strained contact, whose strain energy is the learned potential's, at the chemical potentials given, which are in the middle of any range that is left free, and against the pure element for any added atoms. That with no reservoir has each cell at the potentials that favour it least, of those that the two crystals allow. A relaxation has settled once its forces are under 0.12 eV/Å and the next step promises under 0.03 eV, or once they are under 0.35 eV/Å and two steps have gained under 0.03 eV.", "check_against_measurements": {"summary": "This method failed its comparison with measurements on such contacts. Against published hole barriers of 38 contacts on bare or terminated diamond, it was 0.62 eV off (root mean square), and 0.31 eV too high on average. The difference between two contacts or terminations was 0.66 eV off, which ties with the 0.67 eV of predicting none. Compounds and interface energies are unchecked. That comparison came before terminated faces were made to keep their order, and a rerun of most of those cases was no better. The calculated gap is 5.30 eV, against a measured 5.47 (as quoted by Baumann and Nemanich, Journal of Applied Physics 83, 2072, 1998). So these values are this method's, and aren't known to be a real contact's.", "properties": {}}, "notes": ["the interface energy includes the added atoms' binding, against their own gas or crystal, so it can be negative", "every interface is clean and at 0 K; the search lets the outer 3 to 4 Å of each crystal mix, which for a reactive metal can take up most or all of the contact, as that may be only 11 Å thick", "the search is short and can miss the lowest arrangement, and the barriers have no image lowering or band bending", "the k-mesh is shifted to leave out the zone's centre, so states at a band's very edge aren't sampled; a negative barrier means that the Fermi level lies in the band, and its size is rough", "VASP supplied the band edges' small steps from the k-mesh to the true extrema, and the spin–orbit shift", "each face has one terminating atom for each of its outer atoms, and the search favoured arrangements that keep that layer on it under the contact"], "electron_barrier_eV": 3.16, "hole_barrier_eV": 2.14, "hse06_band_gap_eV": 5.3, "interface_energy_J_per_m2": -3.95, "interface_energy_with_no_reservoir_J_per_m2": -3.74, "values_are": "means over the cells", "cells_without_a_result": 0, "barrier_standard_error_eV": 0.37, "barrier_standard_error_is": "from the 0.52 eV by which such a contact's cells usually scatter", "chemical_potentials_against_the_elements_eV": {"C": 0.0, "Sc": -0.96, "Ga": -0.48}, "cells": [{"contact_face": "(110)", "contact_strains_percent": [2.6, 1.2], "area_angstrom2": 31.7, "formula": "C90Ga16O10Sc9", "electron_barrier_eV": 2.99, "hole_barrier_eV": 2.3, "interface_energy_J_per_m2": -3.97, "rough_electron_barriers_at_the_semiconductors_upper_and_lower_faces_from_the_field_in_its_middle_eV": [3.08, 2.9], "k_mesh": [6, 6, 1], "largest_force_eV_per_angstrom": 0.242, "relaxation_settled": true, "thickest_mixed_layer_angstrom": 0.0, "contact_atoms": 25, "contact_atoms_over_3.6_angstrom_from_the_semiconductors": 20, "structure_from_the_learned_potential": {"lattice_angstrom": [[2.518, 5.035, 0.0], [-5.035, 2.518, 0.0], [1.094, -2.425, 33.607]], "species": ["Ga", "Ga", "Ga", "Ga", "Sc", "Sc", "O", "O", "O", "O", "O", "C", "C", "C", "C", "C", "C", "C", "C", "C", "C", "C", "C", "C", "C", "C", "C", "C", "C", "C", "C", "C", "C", "C", "C", "C", "C", "C", "C", "C", "C", "C", "C", "C", "C", "C", "C", "C", "C", "C", "C", "C", "C", "C", "C", "C", "C", "C", "C", "C", "C", "C", "C", "C", "C", "C", "C", "C", "C", "C", "C", "C", "C", "C", "C", "C", "C", "C", "C", "C", "C", "C", "C", "C", "C", "C", "C", "C", "C", "C", "C", "C", "C", "C", "C", "C", "C", "C", "C", "C", "C", "O", "O", "O", "O", "O", "Sc", "Sc", "Ga", "Ga", "Ga", "Ga", "Sc", "Ga", "Ga", "Sc", "Ga", "Ga", "Sc", "Ga", "Ga", "Sc", "Ga", "Ga", "Sc"], "cartesian_positions_angstrom": [[-3.67, 2.274, -11.934], [-2.209, 4.855, -11.766], [0.642, 5.032, -11.465], [-1.082, 2.914, -10.093], [-3.844, 3.935, -9.501], [-1.258, 6.071, -9.38], [-2.575, 2.497, -8.456], [-4.98, 2.492, -8.448], [-0.002, 2.53, -8.378], [-2.535, 4.99, -8.35], [0.05, 4.984, -8.252], [-2.93, 2.507, -7.092], [-4.619, 2.508, -7.105], [0.423, 2.54, -7.067], [-2.938, 5.044, -7.045], [0.013, 5.03, -7.037], [-0.048, 6.298, -6.253], [-2.596, 3.766, -6.244], [0.085, 1.263, -6.253], [-2.517, 6.3, -6.235], [0.058, 3.774, -6.242], [-1.24, 1.276, -5.396], [-1.27, 3.764, -5.394], [-1.278, 6.251, -5.318], [1.279, 3.829, -5.311], [-3.772, 3.764, -5.28], [-1.258, 2.521, -4.483], [-1.26, 5.015, -4.458], [1.264, 5.058, -4.455], [1.262, 2.524, -4.436], [-3.782, 2.504, -4.423], [0.0, 5.036, -3.561], [-2.518, 2.518, -3.561], [-2.518, 5.036, -3.561], [0.0, 0.0, -3.561], [0.0, 2.518, -3.561], [0.0, 6.294, -2.67], [-2.518, 3.777, -2.67], [-2.518, 6.294, -2.67], [0.0, 1.259, -2.67], [0.0, 3.777, -2.67], [1.259, 3.777, -1.78], [-1.259, 1.259, -1.78], [-1.259, 3.777, -1.78], [-1.259, 6.294, -1.78], [-3.777, 3.777, -1.78], [1.259, 5.036, -0.89], [-1.259, 2.518, -0.89], [-1.259, 5.036, -0.89], [-3.777, 2.518, -0.89], [1.259, 2.518, -0.89], [-2.518, 5.036, 0.0], [0.0, 0.0, 0.0], [0.0, 2.518, 0.0], [0.0, 5.036, 0.0], [-2.518, 2.518, 0.0], [-2.518, 6.294, 0.89], [0.0, 1.259, 0.89], [0.0, 3.777, 0.89], [-2.518, 1.259, 0.89], [-2.518, 3.777, 0.89], [-1.259, 3.777, 1.78], [-1.259, 6.294, 1.78], [-3.777, 3.777, 1.78], [1.259, 3.777, 1.78], [-1.259, 1.259, 1.78], [-1.259, 5.036, 2.67], [-3.777, 2.518, 2.67], [1.259, 2.518, 2.67], [1.259, 5.036, 2.67], [-1.259, 2.518, 2.67], [0.0, 2.518, 3.561], [0.0, 5.036, 3.561], [-2.518, 2.518, 3.561], [-2.518, 5.036, 3.561], [0.0, 0.0, 3.561], [-2.522, 6.298, 4.436], [-2.519, 3.776, 4.439], [0.009, 6.283, 4.454], [0.001, 3.779, 4.448], [-0.001, 1.262, 4.453], [-1.264, 6.285, 5.309], [-3.777, 3.787, 5.32], [1.263, 3.808, 5.337], [-1.261, 3.752, 5.34], [-1.257, 1.256, 5.371], [-3.771, 2.517, 6.159], [1.274, 2.577, 6.204], [-1.283, 4.996, 6.196], [-1.269, 2.492, 6.273], [1.28, 5.049, 6.281], [-2.59, 2.511, 7.109], [-0.059, 5.03, 7.122], [-2.515, 5.051, 7.126], [0.04, 2.505, 7.148], [-4.938, 2.526, 7.146], [0.015, 3.761, 7.926], [-0.415, 6.277, 7.935], [-2.886, 3.799, 7.94], [-2.07, 6.304, 8.007], [0.467, 1.267, 7.984], [0.166, 3.747, 9.129], [-2.369, 3.812, 9.188], [0.073, 6.279, 9.221], [-2.389, 6.384, 9.358], [0.129, 1.238, 9.335], [1.242, 5.049, 10.247], [-3.357, 2.687, 10.337], [0.115, 2.247, 12.004], [-2.41, 5.021, 12.44], [-2.363, 1.468, 12.664], [-5.143, 2.48, 13.111], [-0.337, 3.91, 14.085], [-3.276, 3.713, 14.577], [-1.732, 1.477, 15.066], [-2.27, 6.301, 15.622], [0.374, 2.325, 16.41], [0.026, 4.825, 16.775], [-2.415, 3.166, 17.371], [-0.244, 0.514, 18.03], [-1.625, 5.849, 18.381], [0.533, 3.148, 19.278], [-1.885, 1.306, 19.693], [-2.239, 4.114, 20.048], [-4.396, 2.396, 20.908]]}, "structure_relaxed_in_r2scan": {"lattice_angstrom": [[2.518, 5.035, 0.0], [-5.035, 2.518, 0.0], [1.503, -2.645, 33.473]], "species": ["Ga", "Ga", "Ga", "Ga", "Sc", "Sc", "O", "O", "O", "O", "O", "C", "C", "C", "C", "C", "C", "C", "C", "C", "C", "C", "C", "C", "C", "C", "C", "C", "C", "C", "C", "C", "C", "C", "C", "C", "C", "C", "C", "C", "C", "C", "C", "C", "C", "C", "C", "C", "C", "C", "C", "C", "C", "C", "C", "C", "C", "C", "C", "C", "C", "C", "C", "C", "C", "C", "C", "C", "C", "C", "C", "C", "C", "C", "C", "C", "C", "C", "C", "C", "C", "C", "C", "C", "C", "C", "C", "C", "C", "C", "C", "C", "C", "C", "C", "C", "C", "C", "C", "C", "C", "O", "O", "O", "O", "O", "Sc", "Sc", "Ga", "Ga", "Ga", "Ga", "Sc", "Ga", "Ga", "Sc", "Ga", "Ga", "Sc", "Ga", "Ga", "Sc", "Ga", "Ga", "Sc"], "cartesian_positions_angstrom": [[-3.646, 2.348, -11.95], [-2.162, 4.878, -11.786], [0.512, 5.213, -11.575], [-1.492, 2.65, -10.309], [-4.057, 4.025, -9.56], [-1.366, 6.075, -9.426], [-2.667, 2.51, -8.501], [-5.04, 2.513, -8.416], [-0.086, 2.538, -8.3], [-2.654, 5.004, -8.388], [-0.123, 4.985, -8.26], [-2.952, 2.517, -7.124], [-4.655, 2.521, -7.099], [0.388, 2.536, -7.046], [-2.968, 5.047, -7.061], [-0.013, 5.024, -7.045], [-0.042, 6.303, -6.276], [-2.601, 3.77, -6.264], [0.07, 1.266, -6.232], [-2.526, 6.301, -6.245], [0.052, 3.78, -6.225], [-1.249, 1.276, -5.396], [-1.275, 3.765, -5.394], [-1.275, 6.251, -5.33], [1.271, 3.83, -5.309], [-3.779, 3.765, -5.278], [-1.26, 2.52, -4.482], [-1.264, 5.017, -4.46], [1.26, 5.06, -4.45], [1.267, 2.529, -4.432], [-3.779, 2.502, -4.431], [0.0, 5.036, -3.561], [-2.518, 2.518, -3.561], [-2.518, 5.036, -3.561], [0.0, 0.0, -3.561], [0.0, 2.518, -3.561], [0.0, 6.294, -2.67], [-2.518, 3.777, -2.67], [-2.518, 6.294, -2.67], [0.0, 1.259, -2.67], [0.0, 3.777, -2.67], [1.259, 3.777, -1.78], [-1.259, 1.259, -1.78], [-1.259, 3.777, -1.78], [-1.259, 6.294, -1.78], [-3.777, 3.777, -1.78], [1.259, 5.036, -0.89], [-1.259, 2.518, -0.89], [-1.259, 5.036, -0.89], [-3.777, 2.518, -0.89], [1.259, 2.518, -0.89], [-2.518, 5.036, 0.0], [0.0, 0.0, 0.0], [0.0, 2.518, 0.0], [0.0, 5.036, 0.0], [-2.518, 2.518, 0.0], [-2.518, 6.294, 0.89], [0.0, 1.259, 0.89], [0.0, 3.777, 0.89], [-2.518, 1.259, 0.89], [-2.518, 3.777, 0.89], [-1.259, 3.777, 1.78], [-1.259, 6.294, 1.78], [-3.777, 3.777, 1.78], [1.259, 3.777, 1.78], [-1.259, 1.259, 1.78], [-1.259, 5.036, 2.67], [-3.777, 2.518, 2.67], [1.259, 2.518, 2.67], [1.259, 5.036, 2.67], [-1.259, 2.518, 2.67], [0.0, 2.518, 3.561], [0.0, 5.036, 3.561], [-2.518, 2.518, 3.561], [-2.518, 5.036, 3.561], [0.0, 0.0, 3.561], [-2.521, 6.297, 4.444], [-2.516, 3.772, 4.442], [0.001, 6.287, 4.454], [-0.002, 3.778, 4.455], [0.005, 1.266, 4.454], [-1.266, 6.277, 5.319], [-3.768, 3.786, 5.324], [1.26, 3.799, 5.349], [-1.265, 3.747, 5.344], [-1.254, 1.251, 5.368], [-3.77, 2.513, 6.167], [1.279, 2.568, 6.209], [-1.275, 4.985, 6.204], [-1.271, 2.486, 6.279], [1.284, 5.049, 6.291], [-2.585, 2.501, 7.116], [-0.052, 5.026, 7.133], [-2.515, 5.038, 7.128], [0.04, 2.503, 7.146], [-4.938, 2.519, 7.153], [0.018, 3.756, 7.931], [-0.418, 6.27, 7.953], [-2.882, 3.788, 7.946], [-2.086, 6.296, 8.011], [0.457, 1.262, 7.997], [0.163, 3.717, 9.138], [-2.381, 3.815, 9.19], [0.044, 6.265, 9.241], [-2.41, 6.373, 9.343], [0.126, 1.239, 9.344], [1.227, 5.014, 10.274], [-3.351, 2.691, 10.39], [-0.327, 2.313, 11.73], [-2.729, 5.149, 12.489], [-2.731, 1.333, 12.796], [-4.978, 2.638, 12.987], [0.0, 3.806, 13.996], [-2.871, 3.552, 14.497], [-1.3, 1.309, 14.93], [-1.91, 6.175, 15.483], [0.758, 2.16, 16.282], [0.454, 4.679, 16.622], [-2.003, 3.058, 17.235], [0.158, 0.346, 17.902], [-1.125, 5.745, 18.227], [1.038, 2.985, 19.085], [-1.449, 1.206, 19.528], [-1.701, 4.029, 19.973], [-3.939, 2.339, 20.61]]}}, {"contact_face": "(121)", "contact_strains_percent": [3.4, -1.2], "area_angstrom2": 44.4, "formula": "C140Ga22O14Sc12", "electron_barrier_eV": 3.32, "hole_barrier_eV": 1.98, "interface_energy_J_per_m2": -3.93, "rough_electron_barriers_at_the_semiconductors_upper_and_lower_faces_from_the_field_in_its_middle_eV": [3.12, 3.52], "k_mesh": [6, 4, 1], "largest_force_eV_per_angstrom": 0.257, "relaxation_settled": true, "thickest_mixed_layer_angstrom": 0.0, "contact_atoms": 34, "contact_atoms_over_3.6_angstrom_from_the_semiconductors": 25, "structure_from_the_learned_potential": {"lattice_angstrom": [[-5.035, -2.518, 0.0], [2.518, -7.553, 0.0], [-3.253, 1.048, 34.247]], "species": ["Ga", "Ga", "Sc", "Sc", "Ga", "Ga", "Ga", "Ga", "Ga", "Sc", "Sc", "O", "O", "O", "O", "O", "O", "O", "C", "C", "C", "C", "C", "C", "C", "C", "C", "C", "C", "C", "C", "C", "C", "C", "C", "C", "C", "C", "C", "C", "C", "C", "C", "C", "C", "C", "C", "C", "C", "C", "C", "C", "C", "C", "C", "C", "C", "C", "C", "C", "C", "C", "C", "C", "C", "C", "C", "C", "C", "C", "C", "C", "C", "C", "C", "C", "C", "C", "C", "C", "C", "C", "C", "C", "C", "C", "C", "C", "C", "C", "C", "C", "C", "C", "C", "C", "C", "C", "C", "C", "C", "C", "C", "C", "C", "C", "C", "C", "C", "C", "C", "C", "C", "C", "C", "C", "C", "C", "C", "C", "C", "C", "C", "C", "C", "C", "C", "C", "C", "C", "C", "C", "C", "C", "C", "C", "C", "C", "C", "C", "C", "C", "C", "C", "C", "C", "C", "C", "C", "C", "C", "C", "C", "C", "C", "C", "C", "C", "O", "O", "O", "O", "O", "O", "O", "Sc", "Sc", "Ga", "Ga", "Ga", "Ga", "Ga", "Sc", "Sc", "Ga", "Ga", "Ga", "Ga", "Sc", "Sc", "Ga", "Ga", "Ga", "Ga", "Sc", "Sc", "Ga", "Ga"], "cartesian_positions_angstrom": [[-0.357, -1.86, -14.652], [-1.475, -6.682, -14.368], [-2.808, -9.103, -14.011], [-2.389, -3.744, -13.946], [-3.774, -6.048, -13.717], [0.039, -8.496, -13.422], [-0.126, -5.231, -12.795], [-3.757, -2.429, -11.742], [1.135, -7.177, -11.482], [-0.353, -2.583, -11.332], [-2.387, -5.209, -10.999], [-3.874, -3.834, -10.233], [1.088, -3.737, -10.221], [-1.13, -6.354, -10.156], [-1.281, -1.225, -10.158], [-1.116, -8.815, -10.092], [-1.366, -3.758, -10.054], [1.456, -6.178, -10.019], [-1.241, -8.828, -8.879], [-0.766, -6.319, -8.857], [-4.235, -3.769, -8.872], [0.787, -3.775, -8.868], [-0.847, -1.224, -8.843], [0.884, -6.291, -8.811], [-0.845, -3.786, -8.789], [-3.836, -2.522, -8.055], [-1.19, -7.565, -8.049], [-3.863, -5.031, -8.041], [-1.167, -5.051, -8.005], [1.18, -5.025, -8.004], [-1.175, -2.515, -7.997], [1.254, -7.55, -7.985], [-2.513, -5.041, -7.201], [-2.518, -7.529, -7.183], [-2.505, -2.528, -7.181], [-2.536, -10.022, -7.098], [0.014, -7.61, -7.084], [0.009, -2.504, -7.041], [0.008, -5.041, -7.036], [-2.515, -3.779, -6.277], [-2.519, -6.289, -6.272], [-2.518, -8.789, -6.24], [-2.522, -1.282, -6.224], [0.007, -1.238, -6.198], [0.007, -6.31, -6.196], [0.001, -3.776, -6.179], [-1.263, -6.299, -5.347], [-3.763, -3.774, -5.344], [-1.263, -8.807, -5.338], [-1.267, -3.778, -5.337], [-3.765, -6.288, -5.338], [1.266, -6.287, -5.328], [-1.26, -1.262, -5.328], [-1.261, -7.55, -4.449], [-3.775, -2.517, -4.453], [-1.267, -5.037, -4.452], [-3.769, -5.035, -4.447], [1.259, -7.549, -4.444], [1.263, -5.029, -4.444], [-1.264, -2.52, -4.445], [-2.518, -5.036, -3.561], [-2.518, -2.518, -3.561], [0.0, -7.553, -3.561], [0.0, -5.036, -3.561], [0.0, -2.518, -3.561], [0.0, 0.0, -3.561], [-2.518, -7.553, -3.561], [-2.518, -3.777, -2.67], [-2.518, -1.259, -2.67], [0.0, -6.294, -2.67], [0.0, -3.777, -2.67], [0.0, -1.259, -2.67], [-2.518, -8.812, -2.67], [-2.518, -6.294, -2.67], [-1.259, -6.294, -1.78], [-1.259, -3.777, -1.78], [-1.259, -1.259, -1.78], [1.259, -6.294, -1.78], [1.259, -3.777, -1.78], [-3.777, -3.777, -1.78], [-1.259, -8.812, -1.78], [-1.259, -5.036, -0.89], [-1.259, -2.518, -0.89], [1.259, -7.553, -0.89], [1.259, -5.036, -0.89], [-3.777, -5.036, -0.89], [-3.777, -2.518, -0.89], [-1.259, -7.553, -0.89], [0.0, -7.553, 0.0], [0.0, -5.036, 0.0], [0.0, -2.518, 0.0], [0.0, 0.0, 0.0], [-2.518, -7.553, 0.0], [-2.518, -5.036, 0.0], [-2.518, -2.518, 0.0], [0.0, -6.294, 0.89], [0.0, -3.777, 0.89], [0.0, -1.259, 0.89], [-2.518, -8.812, 0.89], [-2.518, -6.294, 0.89], [-2.518, -3.777, 0.89], [-2.518, -1.259, 0.89], [-1.259, -1.259, 1.78], [1.259, -6.294, 1.78], [1.259, -3.777, 1.78], [-3.777, -3.777, 1.78], [-1.259, -8.812, 1.78], [-1.259, -6.294, 1.78], [-1.259, -3.777, 1.78], [1.259, -7.553, 2.67], [1.259, -5.036, 2.67], [-3.777, -5.036, 2.67], [-3.777, -2.518, 2.67], [-1.259, -7.553, 2.67], [-1.259, -5.036, 2.67], [-1.259, -2.518, 2.67], [0.0, -2.518, 3.561], [0.0, 0.0, 3.561], [-2.518, -7.553, 3.561], [-2.518, -5.036, 3.561], [-2.518, -2.518, 3.561], [0.0, -7.553, 3.561], [0.0, -5.036, 3.561], [0.005, -6.293, 4.445], [-2.524, -1.263, 4.443], [0.004, -3.775, 4.446], [-2.53, -3.777, 4.45], [0.006, -1.252, 4.458], [-2.522, -8.812, 4.453], [-2.52, -6.301, 4.456], [-1.261, -3.775, 5.29], [-1.257, -6.312, 5.315], [-1.261, -1.244, 5.31], [1.258, -6.274, 5.35], [-1.262, -8.843, 5.346], [-3.777, -3.786, 5.386], [-3.781, -6.287, 5.376], [-1.256, -2.508, 6.156], [-1.256, -5.044, 6.149], [-1.242, -7.612, 6.203], [1.246, -7.504, 6.206], [1.239, -5.014, 6.285], [-3.765, -2.54, 6.291], [-3.779, -5.037, 6.317], [0.005, -7.551, 7.111], [-2.436, -2.52, 7.121], [-0.087, -5.033, 7.123], [-2.433, -5.043, 7.125], [-0.084, -2.505, 7.148], [-2.473, -7.55, 7.151], [2.463, -7.551, 7.168], [-2.086, -3.781, 7.932], [-0.447, -3.769, 7.935], [-2.091, -1.248, 7.94], [-2.527, -8.794, 7.951], [-0.42, -6.315, 7.954], [-2.081, -6.306, 7.958], [-0.455, -1.254, 7.992], [-2.517, -8.793, 9.198], [-2.557, -1.287, 9.23], [-0.024, -3.824, 9.246], [-2.489, -3.785, 9.251], [-2.488, -6.259, 9.274], [-0.004, -6.263, 9.277], [-0.078, -1.231, 9.341], [-3.719, -2.562, 10.265], [-1.287, -4.981, 10.42], [0.156, -7.602, 10.657], [0.316, -2.646, 10.695], [-2.644, -7.377, 10.878], [1.276, -6.387, 12.508], [-1.943, -3.039, 12.54], [-3.752, -5.961, 13.007], [-0.982, -8.141, 13.071], [-4.579, -3.187, 13.126], [-0.925, -5.213, 13.555], [-1.113, -1.891, 14.698], [-2.175, -6.553, 15.302], [1.4, -6.576, 15.266], [-3.308, -3.856, 15.599], [0.192, -3.861, 15.623], [-0.736, -8.511, 15.966], [-1.187, -5.125, 17.285], [-2.122, -9.803, 17.621], [-1.12, -2.198, 17.6], [-3.265, -7.095, 17.96], [0.276, -7.041, 17.97], [-3.255, -4.137, 18.551]]}, "structure_relaxed_in_r2scan": {"lattice_angstrom": [[-5.035, -2.518, 0.0], [2.518, -7.553, 0.0], [-3.309, 0.928, 34.266]], "species": ["Ga", "Ga", "Sc", "Sc", "Ga", "Ga", "Ga", "Ga", "Ga", "Sc", "Sc", "O", "O", "O", "O", "O", "O", "O", "C", "C", "C", "C", "C", "C", "C", "C", "C", "C", "C", "C", "C", "C", "C", "C", "C", "C", "C", "C", "C", "C", "C", "C", "C", "C", "C", "C", "C", "C", "C", "C", "C", "C", "C", "C", "C", "C", "C", "C", "C", "C", "C", "C", "C", "C", "C", "C", "C", "C", "C", "C", "C", "C", "C", "C", "C", "C", "C", "C", "C", "C", "C", "C", "C", "C", "C", "C", "C", "C", "C", "C", "C", "C", "C", "C", "C", "C", "C", "C", "C", "C", "C", "C", "C", "C", "C", "C", "C", "C", "C", "C", "C", "C", "C", "C", "C", "C", "C", "C", "C", "C", "C", "C", "C", "C", "C", "C", "C", "C", "C", "C", "C", "C", "C", "C", "C", "C", "C", "C", "C", "C", "C", "C", "C", "C", "C", "C", "C", "C", "C", "C", "C", "C", "C", "C", "C", "C", "C", "C", "O", "O", "O", "O", "O", "O", "O", "Sc", "Sc", "Ga", "Ga", "Ga", "Ga", "Ga", "Sc", "Sc", "Ga", "Ga", "Ga", "Ga", "Sc", "Sc", "Ga", "Ga", "Ga", "Ga", "Sc", "Sc", "Ga", "Ga"], "cartesian_positions_angstrom": [[-0.426, -1.71, -14.653], [-1.532, -6.544, -14.408], [-2.782, -9.002, -14.052], [-2.372, -3.683, -13.96], [-3.862, -5.986, -13.79], [-0.003, -8.379, -13.425], [-0.09, -5.28, -12.841], [-3.625, -2.477, -11.753], [1.287, -7.2, -11.499], [-0.36, -2.586, -11.377], [-2.398, -5.202, -11.029], [-3.854, -3.832, -10.21], [1.097, -3.727, -10.219], [-1.175, -6.345, -10.148], [-1.251, -1.228, -10.174], [-1.072, -8.808, -10.084], [-1.339, -3.77, -10.081], [1.436, -6.174, -10.035], [-1.225, -8.82, -8.877], [-0.789, -6.31, -8.864], [-4.227, -3.768, -8.868], [0.788, -3.771, -8.872], [-0.851, -1.235, -8.853], [0.885, -6.291, -8.821], [-0.842, -3.783, -8.806], [-3.83, -2.518, -8.054], [-1.197, -7.558, -8.044], [-3.87, -5.028, -8.039], [-1.173, -5.044, -8.011], [1.178, -5.025, -8.014], [-1.189, -2.515, -8.01], [1.266, -7.552, -7.997], [-2.521, -5.046, -7.212], [-2.528, -7.532, -7.189], [-2.507, -2.536, -7.176], [-2.526, -10.018, -7.095], [0.021, -7.604, -7.093], [-0.004, -2.507, -7.047], [0.004, -5.034, -7.039], [-2.518, -3.79, -6.279], [-2.521, -6.292, -6.276], [-2.516, -8.782, -6.238], [-2.515, -1.281, -6.236], [-0.003, -1.241, -6.207], [0.006, -6.307, -6.202], [-0.001, -3.773, -6.182], [-1.266, -6.301, -5.348], [-3.771, -3.766, -5.351], [-1.256, -8.812, -5.348], [-1.269, -3.779, -5.339], [-3.768, -6.288, -5.337], [1.266, -6.292, -5.332], [-1.261, -1.262, -5.33], [-1.262, -7.556, -4.454], [-3.774, -2.513, -4.453], [-1.266, -5.038, -4.454], [-3.768, -5.028, -4.454], [1.259, -7.552, -4.445], [1.264, -5.033, -4.448], [-1.264, -2.52, -4.447], [-2.518, -5.036, -3.561], [-2.518, -2.518, -3.561], [0.0, -7.553, -3.561], [0.0, -5.036, -3.561], [0.0, -2.518, -3.561], [0.0, 0.0, -3.561], [-2.518, -7.553, -3.561], [-2.518, -3.777, -2.67], [-2.518, -1.259, -2.67], [0.0, -6.294, -2.67], [0.0, -3.777, -2.67], [0.0, -1.259, -2.67], [-2.518, -8.812, -2.67], [-2.518, -6.294, -2.67], [-1.259, -6.294, -1.78], [-1.259, -3.777, -1.78], [-1.259, -1.259, -1.78], [1.259, -6.294, -1.78], [1.259, -3.777, -1.78], [-3.777, -3.777, -1.78], [-1.259, -8.812, -1.78], [-1.259, -5.036, -0.89], [-1.259, -2.518, -0.89], [1.259, -7.553, -0.89], [1.259, -5.036, -0.89], [-3.777, -5.036, -0.89], [-3.777, -2.518, -0.89], [-1.259, -7.553, -0.89], [0.0, -7.553, 0.0], [0.0, -5.036, 0.0], [0.0, -2.518, 0.0], [0.0, 0.0, 0.0], [-2.518, -7.553, 0.0], [-2.518, -5.036, 0.0], [-2.518, -2.518, 0.0], [0.0, -6.294, 0.89], [0.0, -3.777, 0.89], [0.0, -1.259, 0.89], [-2.518, -8.812, 0.89], [-2.518, -6.294, 0.89], [-2.518, -3.777, 0.89], [-2.518, -1.259, 0.89], [-1.259, -1.259, 1.78], [1.259, -6.294, 1.78], [1.259, -3.777, 1.78], [-3.777, -3.777, 1.78], [-1.259, -8.812, 1.78], [-1.259, -6.294, 1.78], [-1.259, -3.777, 1.78], [1.259, -7.553, 2.67], [1.259, -5.036, 2.67], [-3.777, -5.036, 2.67], [-3.777, -2.518, 2.67], [-1.259, -7.553, 2.67], [-1.259, -5.036, 2.67], [-1.259, -2.518, 2.67], [0.0, -2.518, 3.561], [0.0, 0.0, 3.561], [-2.518, -7.553, 3.561], [-2.518, -5.036, 3.561], [-2.518, -2.518, 3.561], [0.0, -7.553, 3.561], [0.0, -5.036, 3.561], [0.006, -6.293, 4.444], [-2.519, -1.261, 4.444], [0.005, -3.774, 4.447], [-2.528, -3.778, 4.449], [0.006, -1.252, 4.458], [-2.514, -8.812, 4.454], [-2.52, -6.3, 4.458], [-1.259, -3.776, 5.294], [-1.253, -6.311, 5.317], [-1.26, -1.243, 5.319], [1.261, -6.265, 5.347], [-1.257, -8.835, 5.35], [-3.776, -3.789, 5.387], [-3.782, -6.286, 5.381], [-1.255, -2.512, 6.156], [-1.257, -5.042, 6.154], [-1.242, -7.605, 6.21], [1.251, -7.497, 6.206], [1.24, -5.012, 6.289], [-3.763, -2.538, 6.284], [-3.777, -5.039, 6.321], [0.008, -7.555, 7.12], [-2.439, -2.519, 7.116], [-0.082, -5.032, 7.129], [-2.436, -5.039, 7.125], [-0.078, -2.508, 7.147], [-2.478, -7.553, 7.154], [2.472, -7.546, 7.167], [-2.086, -3.773, 7.936], [-0.442, -3.768, 7.947], [-2.104, -1.257, 7.942], [-2.532, -8.798, 7.966], [-0.412, -6.312, 7.961], [-2.085, -6.303, 7.958], [-0.444, -1.251, 7.989], [-2.549, -8.794, 9.222], [-2.563, -1.294, 9.222], [-0.038, -3.818, 9.253], [-2.495, -3.779, 9.245], [-2.508, -6.242, 9.256], [-0.023, -6.266, 9.28], [-0.071, -1.231, 9.32], [-3.733, -2.57, 10.286], [-1.302, -4.977, 10.43], [0.122, -7.609, 10.668], [0.273, -2.609, 10.715], [-2.675, -7.383, 10.859], [1.273, -6.352, 12.504], [-1.953, -3.045, 12.538], [-3.711, -5.889, 12.997], [-0.975, -8.123, 13.106], [-4.612, -3.19, 13.065], [-0.909, -5.219, 13.556], [-1.079, -1.87, 14.674], [-2.19, -6.514, 15.322], [1.378, -6.538, 15.241], [-3.304, -3.824, 15.554], [0.205, -3.872, 15.61], [-0.763, -8.509, 15.964], [-1.187, -5.124, 17.253], [-2.165, -9.748, 17.636], [-1.121, -2.172, 17.573], [-3.288, -7.087, 17.976], [0.217, -7.097, 17.981], [-3.295, -4.144, 18.532]]}}], "notes_on_the_results": {"notes": ["the search could add or remove atoms at the chemical potentials given, as if from a reservoir, and the interface energy includes what that gained; had the two crystals been their only source, with pure elements left over, the same cells would give −3.74 J/m², or less if those elements reacted in turn"]}, "run_times": ["structure search with the learned potential PET-MAD, 2 runs (125 to 188 atoms): 1,081 to 1,431 s each on 16 vCPUs (AMD EPYC).", "r²SCAN relaxation in our DFT code, 2 runs (125 to 188 atoms): 230 to 307 s each on 16 vCPUs (Intel Xeon).", "r²SCAN single point in our DFT code, 2 runs (125 to 188 atoms): 283 to 863 s each on 16 vCPUs (AMD EPYC, Intel Xeon)."]}